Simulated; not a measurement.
{"material": "amorphous Ni₆₂Zr₂₅Si₁₃", "nominal_atomic_percent": {"Ni": 62.0, "Si": 13.0, "Zr": 25.0}, "how_its_cells_were_made": "The learned potential PET-MAD-S 1.6 cooled 6 melts of about 100 atoms (starting temperature 1900 to 2300 K) at 21 to 25 K/ps, with its pressure corrected to DFT's, to 45% of their starting temperature, and then to 300 K in a few ps. VASP, in r²SCAN at one k-point, without spin, then relaxed each glass's atoms and volume at 0 K. So fast a quench leaves more disorder than a real glass has, and the composition may really crystallise or unmix.", "cell": "Number 3 of 6. One cell's values scatter about the glass's.", "atoms_in_the_cell": {"Ni": 62, "Si": 13, "Zr": 25}, "structure": {"method": "A learned potential's quench, relaxed in r²SCAN by VASP.", "cubic_cell_side_angstrom": 11.057, "positions_angstrom": {"Ni": [[6.31, 6.57, 6.3], [3.87, 2.64, 9.37], [10.45, 0.48, 6.02], [2.57, 2.94, 1.92], [6.99, 6.49, 1.75], [2.61, 6.73, 6.3], [10.7, 8.47, 9.98], [8.76, 7.56, 0.26], [8.49, 6.57, 4.77], [10.48, 1.9, 9.15], [10.54, 4.09, 10.48], [4.39, 0.67, 10.66], [3.51, 5.3, 1.91], [3.83, 9.05, 4.22], [7.85, 2.84, 5.86], [1.81, 9.25, 2.79], [0.3, 4.11, 4.1], [5.3, 5.22, 0.61], [6.12, 0.58, 6.46], [3.7, 6.85, 10.45], [4.4, 7.02, 8.07], [3.35, 0.38, 8.48], [0.04, 5.06, 8.35], [4.39, 5.09, 6.41], [2.88, 5.1, 8.37], [7.9, 9.98, 6.68], [10.08, 7.23, 7.78], [1.33, 2.28, 5.57], [4.97, 3.31, 2.63], [8.34, 8.49, 9.04], [10.01, 2.19, 4.23], [7.45, 6.2, 8.45], [8.62, 2.92, 0.41], [4.24, 9.21, 9.39], [8.78, 5.21, 6.73], [8.52, 10.12, 2.69], [6.08, 2.45, 7.9], [1.51, 3.14, 8.56], [0.83, 8.73, 6.79], [6.2, 8.59, 7.74], [5.43, 3.06, 5.19], [0.17, 7.12, 3.19], [7.64, 5.24, 10.75], [7.84, 2.85, 3.15], [5.82, 10.16, 2.91], [5.32, 9.77, 0.51], [1.18, 5.19, 2.25], [0.24, 3.13, 1.53], [2.57, 6.78, 3.53], [1.73, 4.45, 6.52], [2.01, 7.22, 1.2], [10.76, 10.99, 3.61], [10.85, 10.81, 10.61], [1.51, 10.0, 8.78], [6.33, 2.62, 10.38], [8.35, 1.2, 7.65], [1.18, 0.26, 1.69], [5.81, 1.39, 3.65], [0.03, 6.43, 0.32], [8.32, 10.01, 11.01], [3.44, 1.86, 4.2], [8.77, 7.63, 2.77]], "Si": [[6.54, 4.38, 6.79], [7.14, 8.8, 1.57], [9.55, 6.15, 9.72], [9.07, 4.29, 4.6], [1.64, 8.25, 4.83], [4.32, 2.86, 0.52], [1.15, 1.9, 3.34], [8.2, 7.73, 6.77], [4.67, 11.01, 4.9], [6.91, 3.93, 1.42], [8.67, 0.97, 10.06], [4.45, 6.96, 4.96], [1.15, 1.01, 7.68]], "Zr": [[4.52, 7.71, 2.01], [6.67, 8.59, 4.58], [0.07, 6.1, 5.67], [3.67, 0.33, 2.2], [2.07, 4.72, 10.87], [3.8, 9.22, 6.92], [6.24, 7.65, 10.27], [10.0, 10.24, 8.19], [6.74, 0.89, 1.25], [10.4, 3.05, 6.78], [5.23, 4.8, 9.2], [6.32, 10.91, 8.97], [10.62, 9.01, 1.51], [3.65, 2.35, 6.84], [2.39, 9.47, 0.03], [6.38, 5.15, 3.92], [8.31, 3.6, 8.89], [2.98, 4.37, 4.27], [9.82, 1.12, 1.6], [9.52, 5.14, 1.98], [1.59, 7.25, 8.82], [9.93, 8.96, 4.87], [1.81, 10.88, 5.14], [1.66, 1.58, 10.57], [8.05, 0.56, 4.63]]}}, "density": {"method": "The volume that VASP's r²SCAN gave after the learned potential's quench.", "known_error": "Against 31 measured amorphous metals it was 3% high on average, and its root-mean-square error in a change was 9%.", "g_per_cm3": 7.72}, "resistivity": {"method": "Calculated by the Kubo–Greenwood formula, in r²SCAN without spin, by our plane-wave PAW DFT code, at 500 eV on a shifted 3×3×3 mesh. The formula's delta function is broadened to a half-width of 0.1 eV at 1/e of its height. The conductivity is averaged over the axes. The structure is VASP's relaxed one, with no thermal motion, so the temperature enters only by the Fermi function. Spin–orbit coupling, localisation beyond the cell, and a real sample's impurities, voids and surfaces are left out.", "known_error": "It narrowly missed our bar on 93 measured amorphous metals with under 40% of Mn, Fe and Co. It was about 10% low on average, and the root-mean-square error of the logarithm was 26% (32% among films), against 53% for one constant. By a split made afterwards, the 71 that are based on transition metals give 21% against 28%, with 83% of clearly different pairs in the right order, where our bar is 85%. All ten that measure over 300 µΩ cm came out at 0.4 to 0.7 of that. Only one of the 93 held nitrogen, and none was a boride or phosphide of an early transition metal.", "at_300_k_microohm_cm": 169.0, "at_other_broadenings_microohm_cm": {"0.05 eV": 167.0, "0.2 eV": 163.0, "0.4 eV": 163.0}, "notes_on_the_results": {"cautions": ["Among the checked alloys that were calculated at 100 to 200 µΩ cm, one constant did as well as this method (22%), so a small difference from another such alloy may not be real."]}}, "density_of_states": {"method": "Our sums over the same levels, in r²SCAN without spin, by our plane-wave PAW DFT code, each broadened by exp(−x²/s²) with s = 0.15 eV, and counting both spins.", "known_error": "It wasn't checked against measurements. A measured Sommerfeld coefficient is larger than the bare one, by the electrons' coupling to vibrations and spins.", "at_the_fermi_level_per_ev_and_atom": 0.64}, "run_times": ["r²SCAN ground state and Kubo–Greenwood sums in our DFT code (100 atoms): 237 s on 16 vCPUs (AMD EPYC)."]}